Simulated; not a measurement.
{"formula": "Sr(NO3)2", "space_group": "Pa-3", "property": "point defect", "of": {"defect": "La on Sr's site"}, "method": {"name": "HSE06 supercell at one k-point, with the atoms held where r²SCAN left them after a search in PBEsol, and corrected for its size", "program": "VASP 6.6.1, with our DFT code for the band gap and the permittivities, and pydefect 0.10.1 for the correction"}, "notes": ["The remaining notes are on the crystal's structure and ground state.", "The gap in r²SCAN is typically 20 to 30% too narrow, by our tests."], "caution": "Some of these results are doubtful; see the notes after them.", "structure": {"cell": {"a": 7.767}, "sites": [["Sr", "4a", 0, 0, 0], ["N", "8c", 0.3412, 0.3412, 0.3412], ["O", "24d", 0.0273, 0.7296, 0.7806]], "relaxed_in": "r²SCAN", "starting_structure": "a measured one from the Crystallography Open Database"}, "values": {"stable_charges": null, "transition_levels": null}, "ground_state": {"method": "r²SCAN", "program": "our DFT code", "energy_above_hull_meV_per_atom": 0, "magnetic_order": "none"}, "notes_on_the_results": {"notes": ["Charges from +1 to −1 were calculated, in a supercell of 72 atoms whose images lie 11.0 Å apart. There, at one mean-value k-point, away from Γ, VASP relaxed 13 defect structures with PBEsol, and then, with r²SCAN, the best at each charge that the defect held. A relaxation stops, often at its first step in the second functional, once it is predicted to gain under 4 meV more in the first or 8 meV in the second, and that gain is counted. One that runs out of steps may have up to 50 meV left. The size correction (after Kumagai and Oba) uses a static permittivity of 5.6.", "VASP then ran HSE06 on three of the defect's structures and on the perfect cell, with the atoms held. Those are the states that were stable in r²SCAN or might become so, with any other spin that lay lowest in PBEsol but that neither of the two could hold, and the hybrid hasn't tested any other charge. The valence-band top is the perfect cell's highest level, moved by r²SCAN's step from its k-point to the true top, and the gap of 5.9 eV is HSE06's by our DFT code.", "Its levels in HSE06 aren't settled, since not every run finished soundly.", "Counting from the valence-band top, the study from r²SCAN's energies, in the same gap, has (+1/−1) at 4.48 eV.", "These further numbers aren't settled. By HSE06's own states, at +1 and −1, (+1/−1) lies 1.26 eV below the conduction-band bottom."], "on_the_method": {"known_error": "Twenty donors' levels were 0.13 eV from measured ones on average, but the eight deeper than 0.1 eV were 0.3 off and the worst 1.2."}}, "run_times": {"this_property": ["Our DFT code, r²SCAN single point (36 atoms, 3×3×3 k-mesh): 7 s on 4 vCPUs (Intel Xeon 6975P-C).", "Our DFT code, HSE06 single point (36 atoms, 3×3×3 k-mesh): 44 s on 16 vCPUs (AMD EPYC).", "Our DFT code, HSE06 single point with band energies (36 atoms, 3×3×3 k-mesh, bands at 1 k-point): 76 s on 16 vCPUs (AMD EPYC).", "Our DFT code, r²SCAN single point with band energies (36 atoms, 54 k-points, bands at 4 k-points): 16 s on 4 vCPUs (AMD EPYC).", "Our DFT code, r²SCAN DFPT Γ-point phonons, permittivity and Born charges with their ground state (36 atoms, 3×3×3 k-mesh, further k-points of its own for the field's response): 47 s on 16 vCPUs (AMD EPYC).", "pydefect, finite-size charge corrections, 14 runs: 2 to 3 s each on 4 vCPUs, summing to 31 s.", "Its runs, timed or not, include those on the perfect crystal, and the semilocal search for the defect's structures."]}}